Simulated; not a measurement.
{"series": "H that takes the H off one passivated site (at H108, a dangling bond on Si, backed by two Si and one O) in a stack of HfSiO₄ on Si(001), by that H", "what_changes": "that H", "about": "These values are gathered from the members' own records, and the series may have further members that aren't given here. A pair of members is compared in the methods that have both. The methods disagree on it if two put it in opposite orders, each by more than any stated margin, and it's otherwise too close to tell if one is within that margin. Signs are counted likewise. A percentage is null where the mean size is within the margin. Agreement between methods doesn't show that they're right.", "quantities": [{"quantity": "the barrier from the start, in eV", "methods_and_checks": ["Plane-wave PAW DFT, with waves that fade out about a cutoff of 510 eV and end at 561, the one k-point (¼, ¼, ¼) and 0.01 eV of Gaussian smearing. A learned potential proposed each route, and r²SCAN and HSE06 each relaxed its ends and its elastic band, unless a member's note says otherwise. The other hybrids are single points on HSE06's path, and the other functionals on r²SCAN's. Each member has its own lowest route, so the partner atoms can differ, as well as what the series changes. A route has a start and an end. Each is this route's own local minimum, with the reactants or the products side by side, and their lowest form can lie well under it. A site alone was relaxed once from the clean stack's structure, with no search for lower forms. Against 10 measured activation energies of H₂'s reaction with dangling bonds and of the H's loss, with zero-point terms, HSE06 was 0.35 eV off on average (16% of their size). That missed our marks, but beat predicting no change between like cases. The others' mean misses were: HISS 0.36 eV (17%), r²SCAN 0.39 eV (18%). At the Si and Ge of a channel, its barriers counted from H₂ in the gas were on average 0.33 eV too low (21%), and its energies to free an H atom 0.48 eV too high (18%). Some of the measured barriers count from H₂ dissolved in the oxide, which could move that first error by 0.1 eV (6%) either way. Those are all in Si, SiGe, SiC or SiO₂, and no other material's, passivant's or step's energy was checked. "], "members": [{"member": "H in a bond of the channel, with the charge +1", "note": "The step is Si–H + H in a bond of the channel → bare Si + H₂, in a cell of charge +1. In r²SCAN another route's start, with the reactants placed otherwise, lies 0.44 eV under this one's, so the barrier from there is that much higher.", "HSE06": 0.96, "HISS": 1.13, "r²SCAN": 0.92}, {"member": "H in a bond of the channel, with the charge −1", "note": "The step is Si–H + H in a bond of the channel → bare Si + H₂, in a cell of charge −1. In HSE06 and r²SCAN H236 starts on Si104 alone, and not midway in a bond. In r²SCAN the end's H₂ is stretched, so it is bound to the site and not free. In r²SCAN another route's start, with the reactants placed otherwise, lies 0.36 eV under this one's, so the barrier from there is that much higher.", "HSE06": 0.92, "HISS": 1.11, "r²SCAN": 0.82}, {"member": "a proton on an anion", "note": "The step is Si–H + H on an anion → bare Si + H₂, in a cell of charge +1. In r²SCAN another route's start, with the reactants placed otherwise, lies 0.85 eV under this one's, so the barrier from there is that much higher.", "HSE06": 0.65, "HISS": 0.71, "r²SCAN": 0.55}], "agreement": {"margin": 0.05, "all methods": {"on_each_member's_sign": {"agree": 3, "disagree": 0}, "on_each_pair's_order": {"agree": 2, "disagree": 0, "too_close_to_tell": 1}}, "HISS against HSE06": {"on_each_member's_sign": {"agree": 3, "disagree": 0}, "on_each_pair's_order": {"agree": 2, "disagree": 0, "too_close_to_tell": 1}, "mean_difference": 0.14, "mean_absolute_difference_as_percent_of_the_mean_size": 16.6, "mean_absolute_difference_in_changes_between_members_as_percent_of_their_mean_size": 41.9}, "r²SCAN against HSE06": {"on_each_member's_sign": {"agree": 3, "disagree": 0}, "on_each_pair's_order": {"agree": 2, "disagree": 0, "too_close_to_tell": 1}, "mean_difference": -0.08, "mean_absolute_difference_as_percent_of_the_mean_size": 9.5, "mean_absolute_difference_in_changes_between_members_as_percent_of_their_mean_size": 19.4}}}, {"quantity": "the reverse barrier, in eV", "methods_and_checks": ["Plane-wave PAW DFT, with waves that fade out about a cutoff of 510 eV and end at 561, the one k-point (¼, ¼, ¼) and 0.01 eV of Gaussian smearing. A learned potential proposed each route, and r²SCAN and HSE06 each relaxed its ends and its elastic band, unless a member's note says otherwise. The other hybrids are single points on HSE06's path, and the other functionals on r²SCAN's. Each member has its own lowest route, so the partner atoms can differ, as well as what the series changes. A route has a start and an end. Each is this route's own local minimum, with the reactants or the products side by side, and their lowest form can lie well under it. A site alone was relaxed once from the clean stack's structure, with no search for lower forms. Against 10 measured activation energies of H₂'s reaction with dangling bonds and of the H's loss, with zero-point terms, HSE06 was 0.35 eV off on average (16% of their size). That missed our marks, but beat predicting no change between like cases. The others' mean misses were: HISS 0.36 eV (17%), r²SCAN 0.39 eV (18%). At the Si and Ge of a channel, its barriers counted from H₂ in the gas were on average 0.33 eV too low (21%), and its energies to free an H atom 0.48 eV too high (18%). Some of the measured barriers count from H₂ dissolved in the oxide, which could move that first error by 0.1 eV (6%) either way. Those are all in Si, SiGe, SiC or SiO₂, and no other material's, passivant's or step's energy was checked. "], "members": [{"member": "H in a bond of the channel, with the charge +1", "note": "The step is Si–H + H in a bond of the channel → bare Si + H₂, in a cell of charge +1. In r²SCAN another route's start, with the reactants placed otherwise, lies 0.44 eV under this one's, so the barrier from there is that much higher.", "HSE06": 0.69, "HISS": 0.76, "r²SCAN": 0.65}, {"member": "H in a bond of the channel, with the charge −1", "note": "The step is Si–H + H in a bond of the channel → bare Si + H₂, in a cell of charge −1. In HSE06 and r²SCAN H236 starts on Si104 alone, and not midway in a bond. In r²SCAN the end's H₂ is stretched, so it is bound to the site and not free. In r²SCAN another route's start, with the reactants placed otherwise, lies 0.36 eV under this one's, so the barrier from there is that much higher.", "HSE06": 0.2, "HISS": 0.34, "r²SCAN": 0.14}, {"member": "a proton on an anion", "note": "The step is Si–H + H on an anion → bare Si + H₂, in a cell of charge +1. In r²SCAN another route's start, with the reactants placed otherwise, lies 0.85 eV under this one's, so the barrier from there is that much higher.", "HSE06": 0.1, "HISS": 0.11, "r²SCAN": 0.13}], "agreement": {"margin": 0.05, "all methods": {"on_each_member's_sign": {"agree": 3, "disagree": 0}, "on_each_pair's_order": {"agree": 2, "disagree": 0, "too_close_to_tell": 1}}, "HISS against HSE06": {"on_each_member's_sign": {"agree": 3, "disagree": 0}, "on_each_pair's_order": {"agree": 3, "disagree": 0}, "mean_difference": 0.0733, "mean_absolute_difference_as_percent_of_the_mean_size": 22.2, "mean_absolute_difference_in_changes_between_members_as_percent_of_their_mean_size": 22.0}, "r²SCAN against HSE06": {"on_each_member's_sign": {"agree": 3, "disagree": 0}, "on_each_pair's_order": {"agree": 2, "disagree": 0, "too_close_to_tell": 1}, "mean_difference": -0.0233, "mean_absolute_difference_as_percent_of_the_mean_size": 13.1, "mean_absolute_difference_in_changes_between_members_as_percent_of_their_mean_size": 15.3}}}, {"quantity": "the reaction energy, in eV", "methods_and_checks": ["Plane-wave PAW DFT, with waves that fade out about a cutoff of 510 eV and end at 561, the one k-point (¼, ¼, ¼) and 0.01 eV of Gaussian smearing. A learned potential proposed each route, and r²SCAN and HSE06 each relaxed its ends and its elastic band, unless a member's note says otherwise. The other hybrids are single points on HSE06's path, and the other functionals on r²SCAN's. Each member has its own lowest route, so the partner atoms can differ, as well as what the series changes. A route has a start and an end. Each is this route's own local minimum, with the reactants or the products side by side, and their lowest form can lie well under it. A site alone was relaxed once from the clean stack's structure, with no search for lower forms. Against 10 measured activation energies of H₂'s reaction with dangling bonds and of the H's loss, with zero-point terms, HSE06 was 0.35 eV off on average (16% of their size). That missed our marks, but beat predicting no change between like cases. The others' mean misses were: HISS 0.36 eV (17%), r²SCAN 0.39 eV (18%). At the Si and Ge of a channel, its barriers counted from H₂ in the gas were on average 0.33 eV too low (21%), and its energies to free an H atom 0.48 eV too high (18%). Some of the measured barriers count from H₂ dissolved in the oxide, which could move that first error by 0.1 eV (6%) either way. Those are all in Si, SiGe, SiC or SiO₂, and no other material's, passivant's or step's energy was checked. "], "members": [{"member": "H in a bond of the channel, with the charge +1", "note": "The step is Si–H + H in a bond of the channel → bare Si + H₂, in a cell of charge +1. In r²SCAN another route's start, with the reactants placed otherwise, lies 0.44 eV under this one's, so the barrier from there is that much higher.", "HSE06": 0.27, "HISS": 0.37, "r²SCAN": 0.27}, {"member": "H in a bond of the channel, with the charge −1", "note": "The step is Si–H + H in a bond of the channel → bare Si + H₂, in a cell of charge −1. In HSE06 and r²SCAN H236 starts on Si104 alone, and not midway in a bond. In r²SCAN the end's H₂ is stretched, so it is bound to the site and not free. In r²SCAN another route's start, with the reactants placed otherwise, lies 0.36 eV under this one's, so the barrier from there is that much higher.", "HSE06": 0.72, "HISS": 0.77, "r²SCAN": 0.68}, {"member": "a proton on an anion", "note": "The step is Si–H + H on an anion → bare Si + H₂, in a cell of charge +1. In r²SCAN another route's start, with the reactants placed otherwise, lies 0.85 eV under this one's, so the barrier from there is that much higher.", "HSE06": 0.55, "HISS": 0.6, "r²SCAN": 0.42}], "agreement": {"margin": 0.05, "all methods": {"on_each_member's_sign": {"agree": 3, "disagree": 0}, "on_each_pair's_order": {"agree": 3, "disagree": 0}}, "HISS against HSE06": {"on_each_member's_sign": {"agree": 3, "disagree": 0}, "on_each_pair's_order": {"agree": 3, "disagree": 0}, "mean_difference": 0.0667, "mean_absolute_difference_as_percent_of_the_mean_size": 13.0, "mean_absolute_difference_in_changes_between_members_as_percent_of_their_mean_size": 11.1}, "r²SCAN against HSE06": {"on_each_member's_sign": {"agree": 3, "disagree": 0}, "on_each_pair's_order": {"agree": 3, "disagree": 0}, "mean_difference": -0.0567, "mean_absolute_difference_as_percent_of_the_mean_size": 11.0, "mean_absolute_difference_in_changes_between_members_as_percent_of_their_mean_size": 28.9}}}]}